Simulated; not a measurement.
{"formula": "La2PdCu3As4", "space_group": "P-4m2", "property": "plasma frequency and Fermi velocity", "method": {"name": "r²SCAN", "program": "The DFT code and BoltzTraP2 26.3.1", "known_error": "In our tests on 28 metals, its plasma frequencies missed the measured ones by 13% in the median and were mostly too high, most of all in the magnets Fe and FeSn, at 1.7 and 2.6 times the measured."}, "notes": ["BoltzTraP2 interpolated the bands from 288 irreducible k-points. The sums over the Fermi surface are at 300 K, without spin–orbit coupling. The plasma frequency is Drude's, unscreened. All electrons are taken to have one mean free path λ, which isn't calculated. Correlations that make electrons heavier are left out."], "structure": {"cell": {"a": 4.361, "c": 9.833}, "sites": [["La", "2g", 0, 0.5, 0.2477], ["Pd", "1a", 0, 0, 0], ["Cu", "1b", 0.5, 0.5, 0], ["Cu", "2g", 0, 0.5, 0.6192], ["As", "1c", 0.5, 0.5, 0.5], ["As", "1d", 0, 0, 0.5], ["As", "2g", 0, 0.5, 0.8623]], "relaxed_in": "r²SCAN", "starting_structure": "a calculated one from the Alexandria database"}, "values": {"plasma_frequency_eV": 4.03, "rms_fermi_velocity_1e5_m_per_s": 6.46, "resistivity_times_mean_free_path_1e-16_ohm_m2": 21.9, "lowest_plasma_frequency_eV": 2.01, "highest_plasma_frequency_eV": 4.73, "resistivity_times_mean_free_path_along_best_axis_1e-16_ohm_m2": 16.7, "resistivity_times_mean_free_path_along_worst_axis_1e-16_ohm_m2": 58.1}, "ground_state": {"method": "r²SCAN", "program": "dft", "energy_above_hull_meV_per_atom": 35, "magnetic_order": "none"}, "notes_on_the_results": {"notes": ["The plasma frequency is 4.73 eV in the ab plane and 2.01 along c, with a root mean square of 4.03. On their own k-mesh, these sums have 0.28 states per eV and atom at the Fermi level.", "The resistivity times λ is 16.7 × 10⁻¹⁶ Ω m² in the ab plane and 58.1 along c, with a harmonic mean of 21.9."]}, "run_times": {"this_property": ["r²SCAN single point with band energies (10 atoms, 256 k-points, bands at 50 k-points): 34 s on 4 vCPUs (AMD EPYC).", "r²SCAN single point with band energies, 4 runs (10 atoms, 256 k-points): from 20 s (bands at 126 k-points) to 35 s (bands at 320 k-points) on 16 vCPUs (AMD EPYC), summing to 1.9 min.", "BoltzTraP2, band interpolation and Boltzmann transport, 3 runs (10 atoms, 5 bands): from 4 s (50 irreducible k-points) to 8 s (288 irreducible k-points) on 4 vCPUs (AMD EPYC), summing to 16 s.", "Together these used 34 vCPU-minutes."]}}